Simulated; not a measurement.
{"formula": "Ca2Cu5Al12", "space_group": "R-3m", "property": "Bader charges", "method": {"name": "r²SCAN, with Bader's analysis of the density", "program": "our DFT code", "known_error": "In our tests on over 100 crystals, our DFT code's and VASP's mean charges of an element differed by 0.01 e in the median, and by about 0.3 e at most, in perchlorates, where our DFT code's match a calculation with all the electrons."}, "notes": ["Sites are numbered by element in the order of the structure's list, and are given only where an element's atoms differ by 0.05 e or more.", "A Bader charge is not an oxidation state: in a salt it's usually smaller, and in an alloy it also counts how the atoms share the space.", "Our own script averages the atoms' charges, and gives any maximum of the density on a bond between two like atoms of a non-metal or metalloid to those atoms.", "Electrons between the atoms, as in an electride, count as an atom's unless the density has a maximum there."], "structure": {"cell": {"a": 8.983, "c": 13.242}, "sites": [["Ca", "6c", 0, 0, 0.3434], ["Cu", "6c", 0, 0, 0.0982], ["Cu", "9d", 0.5, 0, 0.5], ["Al", "18f", 0.2886, 0, 0], ["Al", "18h", 0.1605, 0.8395, 0.1807]], "relaxed_in": "r²SCAN", "starting_structure": "a calculated one from the Alexandria database"}, "values": {"mean_charges_e": {"Ca": 1.32, "Cu": -1.16, "Al": 0.26}, "charges_of_unlike_sites_e": {"Cu1": -0.43, "Cu2": -1.65, "Al1": 0.19, "Al2": 0.34}, "mean_basin_volumes_Å3": {"Ca": 13.9, "Cu": 18.1, "Al": 15.8}}, "ground_state": {"method": "r²SCAN", "program": "our DFT code", "energy_above_hull_meV_per_atom": 89, "magnetic_order": "none"}, "run_times": {"this_property": ["Our DFT code, r²SCAN single point with Bader charges (19 atoms, 400 k-points): 34 s on 16 vCPUs (Intel Xeon)."]}}